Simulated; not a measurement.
{"formula": "MgZnS2", "space_group": "Pna2_1", "property": "surface energy and band edges", "of": {"face": "(0 1 0)", "termination": "MgZnS2, with MgZnS2 at 1.96 Å beneath it as cut", "pattern": "2 of 2 that end so"}, "method": {"name": "r²SCAN on a slab, with HSE06 for the band edges that are marked so", "program": "dft", "known_error": "In our tests on ten faces, ionisation energies were on average 0.4 eV off in HSE06 and 0.8 in r²SCAN, and up to 1.1 and 1.7 too low (MgO), and seven faces' affinities 0.3 and 0.4 eV off on average, and up to 0.9 and 1.2; the surface energy is untested."}, "notes": ["The cut breaks 4.6 Mg–S (2.45 Å) and 4.6 Zn–S (2.34 Å) bonds per nm², for the two new faces together.", "The slab is bare and stoichiometric. A learned potential (PET-OMat) chose its cut and starting positions, from which r²SCAN relaxed it, with its middle held. A reconstruction may have been missed.", "The remaining notes are on the crystal's structure and ground state.", "The gap in r²SCAN is typically 20 to 30% too narrow, by our tests."], "values": {"surface_energy_J_per_m2": 0.57, "ionisation_energy_eV": 6.54, "electron_affinity_eV": 3.05, "ionisation_energy_hse06_eV": 6.97, "electron_affinity_hse06_eV": 2.94, "gap_at_face_eV": 3.49, "tensile_surface_stress_averaged_over_directions_N_per_m": 0.2, "outer_atoms_move_out_from_slab_middle_A": {"S": 0.1, "Zn": -0.44, "Mg": -0.34}}, "structure": {"cell": {"a": 6.774, "b": 7.842, "c": 6.363}, "sites": [["Mg", "4a", 0.0871, 0.1236, 0], ["Zn", "4a", 0.0802, 0.6258, 0.0021], ["S", "4a", 0.0743, 0.6183, 0.3703], ["S", "4a", 0.091, 0.1321, 0.3857]], "relaxed_in": "r²SCAN", "starting_structure": "a calculated one from the Alexandria database", "slab": {"atoms": 48, "thickness_A": 23.5, "surface_cell": {"a": 6.36, "b": 6.77, "gamma": 90.0}}}, "ground_state": {"method": "r²SCAN", "program": "dft", "energy_above_hull_meV_per_atom": 23, "magnetic_order": "none"}, "notes_on_the_results": {"notes": ["Another cut of this face gives 0.56 J/m²."]}, "run_times": {"this_property": ["The learned potential PET-OMat, first guess at the structure, which DFT may not use (16 atoms): 8 s on 4 vCPUs (AMD EPYC).", "The learned potential PET-OMat, screening and relaxations of candidate slabs, 3 runs (at most 128 atoms): from 25 s (1 face) to 4.5 min (13 faces) on 16 vCPUs (AMD EPYC), summing to 5.6 min.", "r²SCAN relaxation in a fixed cell, 10 runs (cell with vacuum): from 10 s (32 atoms, 9 k-points, 4 steps) to 41 s (48 atoms, 9 k-points, 5 steps) on 16 vCPUs, summing to 4.1 min.", "r²SCAN single point, 12 runs (cell with vacuum): from 12 s (48 atoms, 8 k-points) to 32 s (48 atoms, 12 k-points) on 16 vCPUs, summing to 4.3 min.", "r²SCAN single point, 8 runs: from 15 s (16 atoms, 48 k-points) to 37 s (32 atoms, 4 k-points, cell with vacuum) on 4 vCPUs (Intel Xeon), summing to 3.5 min.", "r²SCAN single point with band energies, 5 runs (48 atoms, cell with vacuum): from 45 s to 73 s (both of those: 12 k-points, bands at 20 k-points) on 16 vCPUs, summing to 5.2 min.", "r²SCAN single point with band energies, 2 runs (16 atoms, bands at 1 k-point): 10 s (3×3×3 k-mesh) and 11 s (24 k-points) on 4 vCPUs (Intel Xeon).", "HSE06 single point, 6 runs: from 10 s (16 atoms, 3×3×3 k-mesh) to 45 s (32 atoms, 4 k-points, cell with vacuum) on 16 vCPUs, summing to 3.1 min.", "Together these used 6.2 vCPU-hours.", "These runs were for 5 cuts of its faces together."]}}